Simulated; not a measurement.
{"property": "capture of carriers at a defect's level", "host": "monoclinic HfO₂", "formula": "HfO2", "space_group": "P2_1/c", "defect": "C on a site of O next to Ca on a site of Hf", "symbol": "C_O–Ca_Hf", "level": "(0/-1)", "lies_on": "site 2 of O's 2 kinds (3 Hf at a mean 2.08 Å in the crystal)", "method": "Every value is calculated by DFT, and not measured, in our plane-wave PAW DFT code. Each is under its method's name: the screened hybrid HSE06; DD-r²SCAN, which is r²SCAN with a share of 1/ε∞ = 0.22 of unscreened exact exchange; the middle-range hybrid HISS; or plain r²SCAN, whose gap is too narrow. The cell has 144 sites, on r²SCAN's lattice, with one mean-value k-point and smooth cutoffs centred on 510 eV (HSE06 and HISS) and 540 eV (DD-r²SCAN and r²SCAN). Each charge's start came from a search of many sites, shapes and spins in r²SCAN and HSE06, on an earlier build. HSE06 relaxed those starts. To find two states that a downhill path joins, one charge's structure is then given the other charge and relaxed. Each method relaxed both states at those spins, and followed each along the line through the minima, with closed shells kept unpolarised. Lower electronic states were searched for at both minima's structures, and not at the other points. The points take a looser SCF tolerance than the default, which moved a test's energy by under 0.2 meV. Where the carrier leaves its orbital on the defect, the difference of the two curves is extended as a straight line. Levels have Kumagai and Oba's correction (Phys. Rev. B 89, 195205), and count from that method's own band edges. The ions beyond the cell are added, as a second vibration that a point charge displaces, to the relaxation energies, Huang–Rhys factors, light, barriers and cross-sections. Cross-sections follow Alkauskas, Yan and Van de Walle (Phys. Rev. B 90, 075202), on each method's anharmonic curves. All take HSE06's electron–phonon coupling with the bands within 26 meV of the edge, uncorrected for the cell's charge, and a point charge's Sommerfeld factor at HSE06's harmonic mean mass. That analysis is by our own code. There is no spin–orbit coupling, dispersion term, vibrational entropy or narrowing of the gap by vibrations.", "lab_check": {"result": "This kind missed most of the marks that were set before it was compared with measurements. Only its levels passed. The figures are HSE06's, mostly for Si, Ge and GaN, and no gate oxide or silicon nitride was checked.", "levels": "Passed in HSE06 and DD-r²SCAN, and missed in the other two. 55 of 57 were found, and missed by 0.13 eV on average (10% of the gap), and by up to 0.67. DD-r²SCAN's missed by 0.13, HISS's by 0.18 and r²SCAN's by 0.28. Differences within a host missed by 0.14 eV, which is 90% of their mean size, though those over 0.2 eV had the right sign in 93% of pairs. The only three in oxides (Ga₂O₃ and ZnO) were all about 0.4 eV too shallow (34 to 71% of their depth). HSE06's gaps of GaN and AlN are 8% too narrow, and the other hybrids' 5 to 16% too wide. Oxides' gaps may be further off.", "relaxation_energies": "Missed. 20 were too large by 0.17 eV on average (53% of the measured mean), as an offset and not a factor, and the other hybrids' were larger still. In GaN about 0.07 eV of that comes from how the measured ones are defined. Changes within a host were good to 28%, and those over 0.1 eV had the right sign in 96% of pairs. Ten phonon energies were 37% too low, largely as they leave out the ions beyond the cell.", "light": "Missed. All 16 energies were too low, by 0.45 eV on average (17%; DD-r²SCAN's missed by 12% and HISS's by 11%) and by up to 1.3 in ZnO, though changes over 0.2 eV within a host all had the right sign. Ten widths in GaN were within 11% on average, but their order was unreliable.", "cross_sections": "Missed badly. 30 of 44 got a value. The 16 that release under three times their relaxation energy were off by a median factor of 10, and by up to 10⁵. The other 14 were off by a median factor of about 6,000, and by up to 10¹⁰ or more, nearly all too low, as were all 7 at attractive centres.", "barriers": "Missed. The cross-sections' own had a value for only 11, which missed by 0.02 eV on average, or as much as their size. Of the 16 classical barriers on the curves, 8 were under 0.1 eV, and the rest were 0.12 to 2.3 eV. So a high barrier or a small cross-section here doesn't show that the real capture is slow."}, "known_error": "A random sample, of 69 levels of 25 defects, was repeated in HSE06 in a cell about twice as large, at one k-point. In gaps over 2 eV the levels moved by 0.3% of the gap on average, the relaxation energies by 1.5% of their mean and the barriers by 5% of theirs. In narrower gaps those were 1.3%, 7% and 27%, the last mostly in a few cases. Cross-sections typically moved under twofold, but at worst by over 10⁵ (in Ge). By the later, fuller set of those repeats, about one in nine distances between the minima, and one in seven Huang–Rhys factors, moved by 10% or more. Searching 26 crossings in all coordinates changed their barriers by about 20% of their mean, and lowered 5 by over 0.1 eV. In a small cell, VASP's HSE06 repeated 172 sums of the two relaxation energies to 0.3% of their mean in the wider gaps, and to 0.5% in the narrower. In one more it ended in another electronic state, and was 55% higher. A barrier that rests on an extended curve is rough. Searching 61 defects again, with three times the random moves, found a lower state at 7 of their 183 stable charges (4%).", "definitions": "Q is the mass-weighted distance along the straight line from the higher charge's minimum (x = 0) to the lower's (x = 1). A charge's relaxation energy is its energy at the other's structure above its own minimum. Its phonon energy is from the cell's curvature along Q about that minimum, and its Huang–Rhys factor counts the phonons in its relaxation. A barrier on the curves is the least classical energy at which the two states meet, with the carrier at its band's edge. Tunnelling or a crossing off the line can make a real activation energy far lower, and a repulsive centre's field adds to it. Marcus's is (released − λ)²/4λ, for the mean relaxation energy λ, where the two are within twofold. A capture is inverted if it releases more than the final charge's relaxation energy. Light's energies are vertical ones, between the level and that band's edge. They're given where they lie in the gap and both charges keep the carrier on the defect, and don't show that it glows. A width is at half height, for a Gaussian. It takes one vibration along the line for all those in the cell, and so is narrower than they would give wherever soft and stiff ones both take part. A cross-section is for direct capture by many phonons alone, into one final structure, and is the coefficient over √(3kT/m), with the density-of-states mass. It leaves out capture through excited or hydrogen-like states, other vibrations, Auger capture and light, so a real one can be far larger. The carrier is taken to be in its band, though many oxides trap holes by themselves. A host's atom between the sites, with an empty site beside it, has sometimes just swung aside by about 1 Å, with its bonds whole. A small v is a vacancy.", "notes_with_values_in_HSE06_unless_they_name_another_method": ["In this host HSE06 traps a hole with no defect, about 0.11 eV from its band's edge. So a defect binds one only by as much as its level is deeper than that.", "Some of these results are doubtful; see the notes after them."], "band_gap_eV": {"HSE06": 5.72, "DD-r²SCAN": 6.58, "HISS": 6.58, "r²SCAN": 4.59}, "level_above_valence_band_eV": {"HSE06": 3.05, "DD-r²SCAN": 3.55, "HISS": 3.67, "r²SCAN": 2.3}, "distance_between_the_minima_u½Å": {"HSE06": 2.47, "DD-r²SCAN": 2.49, "HISS": 2.49, "r²SCAN": 2.43}, "longest_move_of_an_atom_Å": {"HSE06": 0.25, "DD-r²SCAN": 0.26, "HISS": 0.26, "r²SCAN": 0.25}, "part_of_each_relaxation_energy_from_ions_beyond_the_cell_eV": 0.28, "states": [{"charge": 0, "net_spin_μB": 2, "structure_in_HSE06": "One Ca lies on a 7-fold site of Hf, with 6 O at 2.19 to 2.38 Å. One C lies between the sites, with 1 O at 1.34 Å and 3 Hf at 2.28 to 2.84 Å. A 3-fold site of O is empty, 2.20 Å from the Ca and 1.13 Å from the C. Those two atoms are 3.19 Å apart.", "relaxation_energy_eV": {"HSE06": 1.17, "DD-r²SCAN": 1.22, "HISS": 1.27, "r²SCAN": 1.1}, "phonon_energy_meV": {"HSE06": 35, "DD-r²SCAN": 36, "HISS": 37, "r²SCAN": 35}, "Huang_Rhys_factor": {"HSE06": 29.0, "DD-r²SCAN": 29.0, "HISS": 30.0, "r²SCAN": 27.0}}, {"charge": -1, "net_spin_μB": 1, "structure_in_HSE06": "One Ca lies on a 7-fold site of Hf, with 6 O at 2.19 to 2.40 Å. One C lies 0.88 Å from a 3-fold site of O, with 1 O at 1.46 Å and 2 Hf at 2.14 to 2.22 Å. Those two atoms are 2.93 Å apart.", "relaxation_energy_eV": {"HSE06": 1.14, "DD-r²SCAN": 1.18, "HISS": 1.23, "r²SCAN": 1.07}, "phonon_energy_meV": {"HSE06": 34, "DD-r²SCAN": 35, "HISS": 36, "r²SCAN": 33}, "Huang_Rhys_factor": {"HSE06": 28.0, "DD-r²SCAN": 29.0, "HISS": 30.0, "r²SCAN": 27.0}}], "electron_capture": {"reaction": "C_O–Ca_Hf(0) + e⁻ → C_O–Ca_Hf(-1)", "centre": "neutral", "energy_released_eV": {"HSE06": 2.67, "DD-r²SCAN": 3.03, "HISS": 2.91, "r²SCAN": 2.29}, "Marcus's_barrier_eV": {"HSE06": 0.49, "DD-r²SCAN": 0.7, "HISS": 0.55, "r²SCAN": 0.33}, "emitted_light_eV": {"HSE06": 1.53, "DD-r²SCAN": 1.85, "HISS": 1.68, "r²SCAN": 1.22}, "its_width_at_0_K_eV": {"HSE06": 0.53, "DD-r²SCAN": 0.54, "HISS": 0.55, "r²SCAN": 0.52}, "absorbed_light_that_frees_the_carrier_eV": {"HSE06": 3.84, "DD-r²SCAN": 4.26, "HISS": 4.17, "r²SCAN": 3.39}, "doubts_on_the_cross_section": "With the coupling at C_O–Ca_Hf(0) instead, HSE06 gives 3.6e-22 cm².", "direct_multiphonon_cross_section_at_300_K_cm²": {"HSE06": 4.4e-20, "DD-r²SCAN": 3.4e-22, "HISS": 9.6e-21, "r²SCAN": 2.2e-18}, "its_range_among_the_hybrids_in_decades": 2.1, "in_HSE06": {"coupling_eV_per_u½Å": 0.031, "coupling_taken_at": "C_O–Ca_Hf(-1)", "Sommerfeld_factor_at_300_K": 1.0, "coefficient_at_300_K_cm³_per_s": 4.2e-13, "cross_section_cm²": {"150 K": 7.9e-21, "450 K": 3e-19}, "its_activation_energy_near_300_K_eV": 0.1}}, "hole_capture": {"reaction": "C_O–Ca_Hf(-1) + h⁺ → C_O–Ca_Hf(0)", "centre": "attractive", "energy_released_eV": {"HSE06": 3.05, "DD-r²SCAN": 3.55, "HISS": 3.67, "r²SCAN": 2.3}, "barrier_rests_on_an_extended_curve_in": "r²SCAN", "Marcus's_barrier_eV": {"HSE06": 0.78, "DD-r²SCAN": 1.14, "HISS": 1.18, "r²SCAN": 0.34}, "emitted_light_eV": {"HSE06": 1.88, "DD-r²SCAN": 2.32, "HISS": 2.4, "r²SCAN": 1.2}, "its_width_at_0_K_eV": {"HSE06": 0.54, "DD-r²SCAN": 0.56, "HISS": 0.57, "r²SCAN": 0.52}, "absorbed_light_that_frees_the_carrier_eV": {"HSE06": 4.19, "DD-r²SCAN": 4.73, "HISS": 4.9, "r²SCAN": 3.37}, "doubts_on_the_cross_section": "An attractive centre often captures much faster through its hydrogen-like states.", "direct_multiphonon_cross_section_at_300_K_cm²": {"HSE06": 1.8e-21, "DD-r²SCAN": 1.2e-24, "HISS": "under 1e-24", "r²SCAN": 1.8e-17}, "in_HSE06": {"coupling_eV_per_u½Å": 0.014, "coupling_taken_at": "C_O–Ca_Hf(0)", "Sommerfeld_factor_at_300_K": 15.0, "coefficient_at_300_K_cm³_per_s": 1.2e-14, "cross_section_cm²": {"150 K": 1.9e-22, "450 K": 2.2e-20}, "its_activation_energy_near_300_K_eV": 0.14}}, "agreement_between_methods": {"the_level_lies": {"in the gap's upper half": "HSE06, DD-r²SCAN, HISS and r²SCAN"}, "the_lower_barrier_on_the_curves_is": {"the electron's": "HSE06, DD-r²SCAN and HISS", "neither, within 0.05 eV or both too high": "r²SCAN"}, "the_electron's_capture_is": {"inverted": "HSE06, DD-r²SCAN, HISS and r²SCAN"}, "the_hole's_capture_is": {"inverted": "HSE06, DD-r²SCAN, HISS and r²SCAN"}, "range_of_λ_among_the_hybrids_as_percent_of_its_mean": 8}, "atoms_in_HSE06": {"orbital_that_takes_the_carrier": "By Löwdin's projections at x = 0.5 and one k-point, which can make like atoms differ, it has 50% on C1 (mostly p), 16% on Hf2 (mostly d), 9% on O1 (mostly p) and 8% on Hf1 (mostly d), and 2% on the half of the atoms that is furthest from the defect.", "bonds_and_near_distances_that_change_most_Å_from_0_to_-1": ["Hf3–C1 2.842 → 2.995", "Hf2–C1 2.277 → 2.139", "Hf1–C1 2.352 → 2.223", "Hf1–O11 2.127 → 2.249", "O1–C1 1.338 → 1.459", "Hf2–O1 2.331 → 2.237"], "columns": "atom | place at x = 0, in Å from the defect's middle | move to x = 1, in Å | moments at x = 0 and 1, in μB | Bader charges likewise", "nearest_atoms": ["C1 | 0.21 -0.17 1.39 | 0.02 -0.08 -0.23 | 1.04 0.57 | -0.05 -0.57", "Ca1 | -0.48 0.45 -1.66 | 0.00 -0.02 0.05 | 0.01 0.01 | 1.59 1.59", "O1 | 0.09 -0.80 2.56 | -0.01 -0.02 -0.07 | 0.27 0.09 | -1.32 -1.28", "O2 | 1.40 1.46 -1.21 | 0.01 0.00 0.00 | 0.00 0.00 | -1.36 -1.36", "O3 | 0.71 -1.28 -2.32 | 0.01 0.00 -0.01 | 0.00 0.00 | -1.36 -1.36", "O4 | -1.21 1.94 -3.15 | 0.01 -0.01 0.01 | 0.00 0.00 | -1.40 -1.40", "Hf1 | 2.15 0.89 0.58 | -0.07 -0.03 0.04 | 0.12 0.05 | 2.70 2.66", "Hf2 | -1.08 -1.99 0.94 | -0.01 0.07 -0.01 | 0.19 0.07 | 2.66 2.59", "O5 | -1.64 2.01 -0.37 | -0.01 0.01 0.00 | 0.00 0.01 | -1.40 -1.40", "O6 | -2.05 -0.85 -0.53 | -0.09 0.00 -0.03 | 0.02 0.01 | -1.41 -1.41", "O7 | -1.69 -0.74 -3.34 | 0.01 0.00 0.00 | 0.00 0.00 | -1.40 -1.41", "O8 | 2.73 -0.67 1.95 | 0.03 -0.01 0.02 | 0.02 0.01 | -1.40 -1.40", "Hf3 | -1.42 0.46 3.63 | 0.04 -0.04 -0.04 | 0.05 0.03 | 2.76 2.77", "O11 | 3.71 1.95 -0.41 | 0.02 0.02 -0.03 | 0.02 0.00 | -1.40 -1.41"]}, "curves_in_HSE06": {"columns": "x | Q in u½Å | the cell's energy in eV above its own minimum, of C_O–Ca_Hf(0) | of C_O–Ca_Hf(-1). Brackets mark a point that the curve leaves out, as one charge's electrons are changing their state there or before it, and a dash one that wasn't obtained.", "points": ["-1.68 | -4.16 | 2.593 | (5.365)", "-1.23 | -3.04 | 1.397 | 3.993", "-0.80 | -1.99 | 0.600 | 2.690", "-0.39 | -0.97 | 0.142 | 1.631", "0.00 | 0.00 | 0.000 | 0.853", "0.25 | 0.62 | 0.057 | 0.483", "0.50 | 1.24 | 0.227 | 0.215", "0.75 | 1.85 | 0.507 | 0.054", "1.00 | 2.47 | 0.890 | 0.000", "1.40 | 3.47 | 1.709 | 0.139", "1.84 | 4.55 | 2.836 | 0.594", "2.30 | 5.69 | (4.175) | 1.388", "2.80 | 6.92 | – | 2.581"]}, "host_crystal": {"primitive_cell_Å": ["5.1136 0.0000 -0.0068", "0.0000 5.1816 0.0000", "-0.8647 0.0000 5.2237"], "supercell_matrix": [[-1, 2, -1], [1, 2, 1], [2, -1, -1]], "nearest_image_Å": 12.4, "means_over_directions_in_r²SCAN": {"optical_permittivity": 4.55, "static_permittivity": 17.6, "mean_longitudinal_optical_phonon_meV": 83}, "masses_of_one_band_and_valley_in_HSE06": {"electron": {"density_of_states": 1.6, "harmonic_mean": 1.3}, "hole": {"density_of_states": 3.1, "harmonic_mean": 2.7}}}, "notes_on_the_results": {"notes_with_values_in_HSE06_unless_they_name_another_method": ["This C_O–Ca_Hf(0) lies 0.41 eV above the lowest that was found at that charge, and so is metastable. The level between the two charges' lowest states is at 3.46 eV from the valence band's edge.", "In C_O–Ca_Hf(0), C has left its site."]}, "run_times": ["HSE06 relaxation and search for lower electronic states in our DFT code, 4 runs (144 atoms): 39 to 56 s each on one H100.", "HSE06 in our DFT code: both charges' relaxations, the points of both curves, and the searches for lower electronic states (144 atoms): 321 s on one H100.", "HSE06 relaxation of the perfect supercell, and band edges in the primitive cell, in our DFT code (144 atoms): 19 s on one H200.", "HSE06 electron–phonon couplings with the band edges in our DFT code (144 atoms): 198 s on one H100.", "DD-r²SCAN in our DFT code: both charges' relaxations, the points of both curves, and the searches for lower electronic states (144 atoms): 413 s on one H100.", "DD-r²SCAN relaxation of the perfect supercell, and band edges in the primitive cell, in our DFT code (144 atoms): 17 s on one H200.", "HISS in our DFT code: both charges' relaxations, the points of both curves, and the searches for lower electronic states (144 atoms): 548 s on one H100.", "HISS relaxation of the perfect supercell, and band edges in the primitive cell, in our DFT code (144 atoms): 49 s on one H200.", "r²SCAN in our DFT code: both charges' relaxations, the points of both curves, and the searches for lower electronic states (144 atoms): 1,631 s on 32 vCPUs (Intel Xeon 6975P-C).", "r²SCAN relaxation of the perfect supercell, and band edges in the primitive cell, in our DFT code (144 atoms): 20 s on 32 vCPUs (AMD EPYC)."]}